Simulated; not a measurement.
{"formula": "HfZr3Co2", "space_group": "Fmm2", "property": "electron–phonon coupling and superconductivity", "method": {"name": "An attempt at harmonic phonons and their coupling to the electrons by linear response in r²SCAN, without spin–orbit coupling, and then at the isotropic Eliashberg equations, with an assumed μ* of 0.13, the conventional value (arXiv:cond-mat/9604124), which we take at the phonons' root mean square energy", "program": "dft", "known_error": "In our tests on 39 superconductors it gave 0.3 to 5.5 times the measured transition temperature, and typically 1.3 times, on 20 its λ was typically 1.5 times the value inferred from experiment, and a few metals that hardly superconduct, or don't, got transitions of up to 12 K."}, "notes": ["Spin fluctuations are left out, and if they are strong here they would lower the transition, or remove it.", "The remaining notes are on the crystal's structure and ground state.", "r²SCAN puts the magnetic metals Cr, Fe and Co too low in energy beside many of their compounds, so one that has been made can seem unstable, most of all where that element is among its competing phases.", "r²SCAN can give a metal moments that are too large, or that the real one lacks, and can choose the wrong order."], "caution": "Some of these results are doubtful; see the notes after them.", "values": {"electron_phonon_coupling_lambda": null, "superconducting_temperature_K": null}, "structure": {"cell": {"a": 5.582, "b": 8.859, "c": 8.953}, "sites": [["Hf", "4a", 0, 0, 0], ["Zr", "4a", 0, 0, 0.3515], ["Zr", "8c", 0, 0.1751, 0.676], ["Co", "8b", 0.25, 0.25, 0.4272]], "relaxed_in": "r²SCAN", "starting_structure": "a calculated one from the Open Quantum Materials Database"}, "ground_state": {"method": "r²SCAN", "program": "dft", "energy_above_hull_meV_per_atom": 68, "magnetic_order": "antiferromagnetic"}, "notes_on_the_results": {"notes": ["No value is given. The ground state has moments, which a run in PBEsol didn't keep, and this calculation is of the crystal without them.", "The run's numbers follow all the same. They may be far off.", "The DFT code relaxed the crystal again in r²SCAN, where its volume is 1.1% smaller. Linear response gave its harmonic phonons and their coupling to the electrons, on a mesh that stands for a supercell 16 Å wide. The electrons' smearing of 0.4 eV, with which the phonons were calculated, can hide a weak charge-density wave. For the sums over the Fermi surface, the phonons and their coupling were interpolated onto a much denser mesh.", "Coupling: λ = 1.10, with 1.00 states per eV per atom at r²SCAN's Fermi level. The phonons that couple have a logarithmic mean of 12.9 meV and a root mean square of 14.9 meV, so λ⟨ω²⟩ = 243 meV². That product goes inversely as the mass of the atoms that move, so it weighs light atoms most, and compares the strength of scattering only between crystals of like masses. The highest phonon is 27.7 meV.", "Phonons under 13.2 meV give half of λ. By wavevector, the 41% of the zone that couples most strongly gives half. The three lowest of the 18 branches give 31%. By the atoms that move, Hf gives 0.25, Zr gives 0.52 and Co gives 0.33.", "Transition: the isotropic Eliashberg equations give 10.5 K with an assumed repulsion of μ* = 0.13 at the phonons' root mean square energy, 12.4 K with 0.10 and 8.8 K with 0.16. McMillan's formula gives 10.5 K, and Allen and Dynes's 11.1 K.", "The anisotropic equations, which let the gap vary over the Fermi surface as it can in a clean crystal, and follow the density of states away from the Fermi level, give 11.2 K. At a quarter of that temperature, the middle 90% of the states at the Fermi level have gaps of 1.12 to 2.29 meV, a spread of 64% of their mean.", "The coupling makes the electrons 1 + λ = 2.10 times as heavy, and with that their heat capacity over the temperature is γ = 29.78 mJ/(mol K²) per formula unit. The bands alone give a plasma energy of E = 3.2 eV and a Fermi speed of v = 0.27 × 10⁶ m/s, in the mean over directions. Without defects, the London penetration depth is then ħc√(1 + λ)/E = 90 nm. Mitrović's fit gives a superconducting gap of Δ = 1.8 meV for the isotropic transition, and so a coherence length of ħv/(πΔ(1 + λ)) = 14.8 nm.", "With an eighth of the points on the mesh for the Fermi surface, λ comes out within 1%, and the transition within 0.1 K. The full mesh's density of states is within 3% of the converged one. There were 2 runs, in which the phonons' mesh, the k-points and the Fermi surface's mesh stood for supercells of the following widths. At 11, 33 and 89 Å, some phonons came out imaginary between the calculated wavevectors. The run at 16, 31 and 94 Å gave this result. Since another run had very soft or imaginary phonons, the crystal may be nearly unstable, and the result is rougher than usual. At q = (0.5, 0.5, 0.5) in the reciprocal axes of the cell that is given, where a distortion would double the primitive cell, the phonons are merely interpolated, so an instability there could be missed."]}, "run_times": {"this_property": ["r²SCAN single point, 2 runs (6 atoms): 5 s (105 k-points) and 11 s (768 k-points) on 4 vCPUs (AMD EPYC).", "r²SCAN relaxation (6 atoms, 7×7×7 k-mesh, 5 steps): 11 s on 4 vCPUs (AMD EPYC).", "r²SCAN DFPT electron–phonon coupling with its ground state, Boltzmann resistivity and Eliashberg equations, completed despite an imaginary phonon (6 atoms, 432 k-points, 16-point q-mesh, 8,192-point fine k- and q-mesh): 84 min on 60 vCPUs (Intel Xeon).", "r²SCAN DFPT electron–phonon coupling with its ground state, Boltzmann resistivity and Eliashberg equations (6 atoms, 6×6×6 k-mesh, 3×3×3 q-mesh, 18×18×18 fine k- and q-mesh): 12 min on 60 vCPUs (Intel Xeon).", "Together these used 96 vCPU-hours."]}}